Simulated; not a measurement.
{"formula": "CaNiGe2", "space_group": "Immm", "property": "Bader charges", "method": {"name": "r²SCAN, with Bader's analysis of the density", "program": "our DFT code", "known_error": "In our tests on over 100 crystals, our DFT code's and VASP's mean charges of an element differed by 0.01 e in the median, and by about 0.3 e at most, in perchlorates, where our DFT code's match a calculation with all the electrons."}, "notes": ["Sites are numbered by element in the order of the structure's list, and are given only where an element's atoms differ by 0.05 e or more.", "A Bader charge is not an oxidation state: in a salt it's usually smaller, and in an alloy it also counts how the atoms share the space.", "Our own script averages the atoms' charges, and gives any maximum of the density on a bond between two like atoms of a non-metal or metalloid to those atoms.", "Electrons between the atoms, as in an electride, count as an atom's unless the density has a maximum there."], "values": {"mean_charges_e": {"Ca": 1.36, "Ni": -0.48, "Ge": -0.44}, "charges_of_unlike_sites_e": {"Ca1": 1.41, "Ca2": 1.32, "Ge1": -0.32, "Ge2": -0.82, "Ge3": -0.31}, "mean_basin_volumes_Å3": {"Ca": 13.1, "Ni": 15.6, "Ge": 21.5}}, "structure": {"cell": {"a": 4.265, "b": 8.58, "c": 15.66}, "sites": [["Ca", "4g", 0, 0.2411, 0], ["Ca", "4i", 0, 0, 0.2048], ["Ni", "8l", 0, 0.2507, 0.3499], ["Ge", "4i", 0, 0, 0.4146], ["Ge", "4j", 0.5, 0, 0.0776], ["Ge", "8l", 0, 0.3445, 0.1937]], "relaxed_in": "r²SCAN", "starting_structure": "a guess, made by putting other elements into another crystal's structure, and relaxing or resizing it with learned potentials"}, "ground_state": {"method": "r²SCAN", "program": "our DFT code", "energy_above_hull_meV_per_atom": 41, "magnetic_order": "none"}, "notes_on_the_results": {"notes": ["The remaining notes are on the crystal's structure and ground state.", "The crystal lies 41 meV per atom above another structure of this formula, one from the Materials Project in space group Cmcm."]}, "run_times": {"this_property": ["Our DFT code, r²SCAN single point with Bader charges (16 atoms, 384 k-points): 41 s on 16 vCPUs (Intel Xeon)."]}}